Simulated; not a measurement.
{"formula": "C16H24MnN6O10S4", "space_group": "P-1", "property": "magnetic ordering temperature, exchange couplings and magnons", "method": {"name": "r²SCAN+rVV10 fit to collinear orders' energies, with a classical Monte Carlo", "program": "The DFT code and UppASD 6.0.2", "known_error": "On insulators in our tests, it came within a quarter of the measured ordering temperature for 8 of 17, and was mostly too high."}, "notes": ["These values belong to the calculated collinear order, which may well not be the real one, and another order would have others.", "The couplings are from the energies of collinear orders, with the relaxed crystal held. 12 runs were made, in cells of up to 122 atoms. The k-meshes have 12 points.", "The remaining notes are on the crystal's structure and ground state.", "Without a U, the gap in r²SCAN+rVV10 of a compound with moments on an open d shell can be several times too narrow.", "r²SCAN+rVV10 can choose the wrong magnetic order, or give one to a crystal that really has none."], "caution": "Some of these results are doubtful; see the notes after them.", "values": {"curie_temperature_K": null}, "structure": {"cell": {"a": 6.591, "b": 9.559, "c": 10.65, "alpha": 63.75, "beta": 88.05, "gamma": 84.13}, "sites": [["N", "2i", 0.3363, 0.8072, 0.5836], ["N", "2i", 0.3913, 0.559, 0.8288], ["N", "2i", 0.4122, 0.6674, 0.5896], ["H", "2i", -0.0055, 0.485, 0.4041], ["H", "2i", 0.0307, 0.6956, 0.0689], ["H", "2i", 0.0615, 0.4397, 0.1947], ["H", "2i", 0.0713, 0.2629, 0.6428], ["H", "2i", 0.2149, 0.0064, 0.6647], ["H", "2i", 0.2179, 0.7056, 0.1569], ["H", "2i", 0.3368, 0.1518, 0.8587], ["H", "2i", 0.3433, 0.904, 0.3673], ["H", "2i", 0.3512, 0.6693, 0.8174], ["H", "2i", 0.3954, 0.9756, 0.8896], ["H", "2i", 0.3578, 0.4657, 0.9184], ["H", "2i", 0.445, 0.6524, 0.501], ["Mn", "1a", 0, 0, 0], ["C", "2i", 0.0589, 0.3707, 0.4166], ["C", "2i", 0.0962, 0.3466, 0.2983], ["C", "2i", 0.1017, 0.2475, 0.5487], ["C", "2i", 0.1824, 0.102, 0.5618], ["C", "2i", 0.1777, 0.2008, 0.3114], ["C", "2i", 0.2227, 0.075, 0.444], ["C", "2i", 0.307, 0.9209, 0.4605], ["C", "2i", 0.4289, 0.5395, 0.7141], ["O", "2i", 0.0814, 0.7518, 0.1169], ["O", "2i", 0.1204, 0.0508, 0.1645], ["O", "2i", 0.1512, 0.3313, 0.0395], ["O", "2i", 0.2885, 0.0478, 0.9017], ["O", "2i", 0.451, 0.1518, 0.1511], ["S", "2i", 0.2295, 0.1821, 0.1548], ["S", "2i", 0.499, 0.6383, 0.2828]], "relaxed_in": "r²SCAN+rVV10", "starting_structure": "a measured one from the Crystallography Open Database"}, "ground_state": {"method": "r²SCAN+rVV10", "program": "dft", "energy_above_hull_meV_per_atom": 200, "magnetic_order": "ferromagnetic", "kind_of_order_is_decided_in_this_method": false}, "notes_on_the_results": {"notes": ["The fit is too poor for any of the figures below to be given as a value. Such a misfit comes from couplings of more than two spins, from orbitals that are filled differently in different orders, or from longer couplings than could be fitted.", "They are fitted to E = −Σ J e·e over pairs of unit vectors, so a positive J favours parallel spins. There are 3 couplings, out to 10.7 Å, which take in those of longer bonds. Of the couplings, 1 is too small to tell from none, and taken as none. The fit misses the energies by 0.00 meV per spin, where those energies span 0.02 meV per spin. The spins are Mn 5.0 μB, by the orders' net moments.", "No coupling reaches 0.01 meV, so its spins are as good as free, and there are no values.", "The remaining notes are on the crystal's structure and ground state.", "The magnetic order is undecided, since the lowest states are too close to rank with confidence."]}, "run_times": {"this_property": ["r²SCAN+rVV10 single point, 12 runs (122 atoms, 12 k-points, spin-polarised): 18 to 59 s each on 16 vCPUs, summing to 7.8 min."]}}